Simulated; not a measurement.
{"formula": "Ca2SiO4", "space_group": "P2_1/c", "property": "elastic stiffness", "method": {"name": "r²SCAN, from the stresses under strains of about 1% with the atoms relaxed, at 0 K", "program": "dft", "known_error": "In our tests of r²SCAN on semiconductors and insulators without moments, the bulk modulus was typically 6% from the measured one (167 crystals), and the shear modulus 4%, mostly too high (57)."}, "notes": ["The constants are the independent ones, in Voigt's notation, with x along a and y in the plane of a and b.", "The first three moduli are a polycrystal's, as Hill's means of Reuss's and Voigt's bounds, and they give the sound speeds and the Debye temperature. The hydrostatic bulk modulus is a single crystal's, in the limit of zero pressure. The minimum conductivity is Cahill's estimate of what vibrations alone would carry in the same solid fully disordered, at high temperature, and isn't the crystal's.", "An elastically stable crystal can still have unstable vibrations.", "The remaining notes are on the crystal's structure and ground state.", "A real form can lie above another if it is made at high pressure or temperature. DFT can also misrank two forms, as r²SCAN puts rutile above anatase, and hcp Co above bcc.", "The gap in r²SCAN is typically 20 to 30% too narrow, by our tests."], "structure": {"cell": {"a": 5.505, "b": 6.738, "c": 10.385, "beta": 117.02}, "sites": [["Ca", "4e", 0.0171, 0.0024, 0.2986], ["Ca", "4e", 0.2951, 0.6562, 0.5687], ["Si", "4e", 0.3495, 0.2184, 0.5818], ["O", "4e", 0.1499, 0.1679, 0.1375], ["O", "4e", 0.2752, 0.1705, 0.9271], ["O", "4e", 0.2755, 0.5138, 0.0584], ["O", "4e", 0.3286, 0.7501, 0.3066]], "relaxed_in": "r²SCAN", "starting_structure": "a measured one from the Crystallography Open Database"}, "values": {"bulk_modulus_GPa": 109, "shear_modulus_GPa": 56.6, "young_modulus_GPa": 145, "poisson_ratio": 0.28, "elastically_stable": true, "elastic_constants_GPa": {"C11": 190, "C12": 54.5, "C13": 70.6, "C22": 230, "C23": 65.0, "C33": 189, "C44": 53.1, "C55": 38.7, "C66": 61.0, "C15": 5.3, "C25": -2.2, "C35": 10.3, "C46": -6.1}, "density_g_per_cm3": 3.33, "hydrostatic_bulk_modulus_GPa": 109, "bulk_modulus_bounds_GPa": [109, 110], "shear_modulus_bounds_GPa": [54.6, 58.5], "universal_anisotropy_index": 0.36, "bulk_over_shear_modulus": 1.93, "young_moduli_along_x_y_z_GPa": [159, 201, 151], "linear_compressibilities_along_x_y_z_per_TPa": [3.36, 2.64, 3.19], "longitudinal_sound_speed_km_per_s": 7.44, "transverse_sound_speed_km_per_s": 4.12, "mean_sound_speed_km_per_s": 4.59, "debye_temperature_K": 593, "minimum_lattice_thermal_conductivity_W_per_m_K": 1.6}, "measured": ["The measured bulk modulus is 103 GPa, at room temperature, by x-ray diffraction under pressure (Xiong et al., American Mineralogist, 2016).", "Crystals usually soften as they warm, so a modulus that is measured at room temperature tends to lie below the true one at 0 K.", "Measured on Ca2SiO4 (phase not stated): Young's modulus 140 GPa.", "Measured: density 3.338 g/cm³ (β, larnite, X-ray density).", "Measured: density 3.38 g/cm³ (β (larnite))."], "ground_state": {"method": "r²SCAN", "program": "dft", "energy_above_hull_meV_per_atom": 14, "magnetic_order": "none"}, "notes_on_the_results": {"notes": ["The remaining notes are on the crystal's structure and ground state.", "The crystal lies 14 meV per atom above another structure of this formula, a measured one (COD 9014595) in space group Pnma."]}, "run_times": {"this_property": ["r²SCAN relaxation in a fixed cell for the elastic constants, 9 runs (28 atoms, 72 k-points): from 24 s (1 step) to 66 s (7 steps) on 16 vCPUs (AMD EPYC), summing to 7.5 min."]}}